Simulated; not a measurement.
{"formula": "NiMn5O12", "space_group": "C2/m", "property": "a calculation that gave no result", "of": {"calculation": "magnetocrystalline anisotropy", "settings": {"functional": "r2SCAN", "self-consistent": false}}, "method": {"name": "magnetocrystalline anisotropy, for the crystal as relaxed in r²SCAN+U+rVV10 (U = 2.4 eV on Ni and 1.7 eV on Mn)", "program": "dft"}, "notes": ["The remaining notes are on the crystal's structure and ground state.", "In our tests on oxides, the gap in r²SCAN with a U missed measured ones by 0.5 eV on average, and was about as often too wide as too narrow.", "r²SCAN+U+rVV10 can choose the wrong magnetic order, or give one to a crystal that really has none."], "structure": {"cell": {"a": 4.934, "b": 8.546, "c": 8.959, "beta": 100.58}, "sites": [["Ni", "2a", 0, 0, 0], ["Mn", "2d", 0, 0.5, 0.5], ["Mn", "4g", 0, 0.3333, 0], ["Mn", "4h", 0, 0.1666, 0.5], ["O", "4i", 0.1307, 0, 0.3921], ["O", "4i", 0.2929, 0, 0.8932], ["O", "8j", 0.1999, 0.1643, 0.1068], ["O", "8j", 0.1306, 0.3333, 0.3918]], "relaxed_in": "r²SCAN+U+rVV10 (U = 2.4 eV on Ni and 1.7 eV on Mn)", "starting_structure": "a calculated one from the Alexandria database"}, "ground_state": {"method": "r²SCAN+U+rVV10", "program": "dft", "energy_above_hull_meV_per_atom": 110, "magnetic_order": "ferromagnetic"}, "notes_on_the_results": {"notes": ["The anisotropy is not settled, since the spins' response to spin–orbit coupling comes out unstable. An unstable response may be the method's fault, or the calculated collinear order may be no minimum."]}, "run_times": {"this_calculation": ["r²SCAN single point with force-theorem magnetic anisotropy, stopped by an error, 3 runs (18 atoms, 75 k-points, spin-polarised): 31 to 63 s each on 16 vCPUs (AMD EPYC), summing to 2.1 min."]}}